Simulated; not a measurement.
{"material": "amorphous SiO₂/largely crystalline HfO₂ with an oxide layer of 75% Pm and 25% Lu", "family": "dipole layers between amorphous silica and largely crystalline hafnia", "design": {"dopant": "Pm", "codopant": "Lu", "share": 25}, "added_cations_1e14_per_cm2": {"Lu": 1.81, "Pm": 5.44}, "method": "Learned potentials made this structure. NEP89 quenched the two films, and PET-MAD relaxed them, and then, with every mass set to 25 u, melted the middle of the stack at 5000 K, held it at 3200 K for 4.5 ps, cooled it to 1400 K in 9 ps and then to 100 K, and relaxed it. r²SCAN in our DFT code at 500 eV (PAW, Γ point, dipole correction) then relaxed it for up to 12 steps, towards 0.12 eV/Å. Atoms tagged 0 stayed where the potentials put them, and those tagged 2 moved as one body. The undoped stacks' and crystalline oxides' values were calculated beforehand in our DFT code, with the same PAW files. A threshold shift is the vacuum step of a blank, which is the same stack with a layer of HfO₂, less this stack's. The learned potential is poor for open 4f shells, so it melted La in place of Pm, and only the DFT relaxation tells the two apart. There Pm is trivalent, with its 4f electrons held in the core, so their levels are left out of the gap.", "check_against_measurements": "This method missed its check: for six elements, differences between mean shifts were 0.32 V off, where 0.25 was allowed and predicting no change gives 0.44. That supports a large change's direction, and not its size. The other quantities are unchecked. No measured shift was compared for Lu. No measured shift was compared for Pm.", "limits": "There is no silicon channel, gate metal or fixed charge, and the layer was put at the interface by hand. The potentials have no explicit long-range electrostatics. PET-MAD's energies favour large dipoles more than r²SCAN's do, so it probably exaggerates differences between layers. The slab's free faces can set its gap. The melt's height is fixed by an assumed volume for each oxide, which the added thickness mostly repeats.", "note": "This is one small glass. Its step scatters from glass to glass by 0.6 to 1.2 V, depending on the layer, so only the mean of many is a prediction. A state's shares are as our DFT code divides it among the atoms, and another division would give other shares.", "caution": "Some of these results are doubtful; see the notes after them.", "zero_of_the_shifts": "The blank only adds HfO₂ to HfO₂, which should shift nothing, yet its vacuum step lies 0.26 ± 0.05 V from that of the stack with no layer, for an unknown cause. So the zero of these shifts is unsure by about that much, and those from the blank were mostly more negative than the measured ones.", "threshold_shift_of_all_cells_V": {"mean": -0.465, "standard_error": 0.071, "cells": 128, "mean_from_the_stack_with_no_layer": -0.201}, "r2SCAN": {"vacuum_step_hafnia_less_silica_eV": -0.982, "slab_gap_eV": 3.935, "highest_filled_state_shares": {"O": 0.96, "Si": 0.0, "Hf": 0.04, "Pm": 0.0, "Lu": 0.0}, "lowest_empty_state_shares": {"O": 0.39, "Si": 0.01, "Hf": 0.58, "Pm": 0.01, "Lu": 0.02}, "threshold_shift_V": -0.708, "largest_force_left_eV_per_angstrom": 0.112, "dopants": {"Lu": {"effective_coordination_number": 4.18, "oxygen_bond_angstrom": 2.174, "share_of_its_oxygens_on_Si": 0.44, "share_of_its_oxygens_on_Hf": 0.44}, "Pm": {"effective_coordination_number": 5.25, "oxygen_bond_angstrom": 2.376, "share_of_its_oxygens_on_Si": 0.41, "share_of_its_oxygens_on_Hf": 0.7}}, "Si_O_Si_bridges": 40, "oxygens_on_one_Si": 16, "O_O_bonds": 0}, "structure_from_the_learned_potentials": {"cell_angstrom": [10.5, 10.5, 29.0], "elements": "O O O O O O O O O Si O O Si Si O Si Si Si O O O O O O O Si O O O O O Si O O O O O O O O O O Si Si Si O Si O O O Si O O O Si Si O O Si Si Si O Si O Si Si O O Si O Si Si O Hf O O O O O O O Hf Hf O O O Hf Hf O Hf O O O Hf Hf O Hf O O O Hf O O O O O O Hf O O O O Hf O O Hf O Hf Hf O O O O Hf O Hf O O O O O Hf O Hf Hf O Hf Hf O Hf O Hf O O O Pm Pm Pm O Lu O O O Pm O O O Lu O O Pm Pm O O", "tags": "10010001001010111010110111011000110111100011001000000010111011111011000022212112122111212112221111111212121121222111112212211211122222122122212211111111111111111111", "positions_angstrom": [[0.331, 6.922, 11.739], [7.977, 2.748, 6.697], [0.426, 9.484, 7.28], [9.086, 5.993, 9.868], [2.584, 2.646, 5.57], [4.185, 0.449, 6.031], [9.515, 9.741, 5.093], [1.551, 5.721, 9.715], [2.039, 4.202, 7.596], [7.746, 1.691, 7.893], [9.987, 9.809, 11.961], [6.371, 1.012, 7.436], [2.311, 0.978, 9.332], [0.568, 9.525, 5.653], [7.748, 2.523, 14.911], [5.36, 5.237, 9.535], [0.049, 5.754, 10.605], [9.56, 9.828, 8.068], [5.05, 8.589, 16.127], [1.297, 8.131, 5.156], [5.511, 0.784, 9.954], [3.252, 10.146, 9.558], [8.597, 4.931, 5.456], [5.894, 7.204, 12.49], [7.543, 2.294, 9.364], [5.62, 10.042, 16.622], [0.085, 3.268, 6.068], [7.844, 5.223, 13.0], [6.152, 6.64, 9.889], [8.351, 9.051, 7.312], [9.152, 0.88, 7.897], [5.559, 10.349, 6.689], [2.04, 0.342, 15.367], [7.875, 8.186, 11.205], [2.138, 6.81, 7.332], [0.9, 0.571, 10.076], [9.621, 9.139, 9.507], [6.767, 2.225, 11.911], [0.277, 4.331, 11.331], [9.245, 4.48, 8.04], [2.243, 1.184, 7.722], [7.773, 6.522, 7.407], [6.965, 6.429, 13.548], [0.957, 6.984, 13.29], [9.147, 3.828, 6.532], [1.614, 5.299, 5.273], [9.06, 8.162, 15.03], [8.038, 7.598, 5.07], [1.598, 0.23, 5.32], [6.657, 4.666, 8.667], [1.607, 3.85, 6.078], [4.051, 5.562, 8.59], [10.165, 6.702, 6.436], [6.602, 9.758, 5.549], [6.884, 1.43, 10.564], [1.216, 6.734, 5.997], [2.819, 2.29, 10.071], [2.438, 7.644, 13.423], [4.836, 9.914, 9.435], [2.69, 1.112, 6.153], [6.351, 7.722, 11.025], [9.055, 9.773, 15.219], [8.851, 9.429, 10.882], [5.232, 8.884, 10.689], [0.702, 0.357, 11.686], [8.066, 5.465, 8.587], [4.735, 4.522, 10.821], [7.871, 0.166, 10.741], [8.619, 6.443, 6.034], [5.19, 9.317, 7.921], [2.451, 5.576, 8.344], [8.099, 9.102, 5.7], [5.513, 3.909, 22.112], [4.043, 7.409, 23.5], [2.748, 2.162, 23.875], [3.931, 6.196, 16.991], [5.19, 9.159, 23.925], [3.05, 7.944, 19.012], [1.026, 5.463, 13.862], [8.042, 3.91, 21.922], [9.611, 6.85, 19.244], [6.63, 5.659, 22.403], [1.379, 2.162, 22.4], [1.176, 2.83, 14.967], [6.979, 5.614, 20.295], [9.562, 1.891, 16.726], [1.38, 9.161, 22.397], [1.149, 7.454, 19.516], [10.441, 2.159, 23.926], [0.135, 0.446, 19.751], [8.872, 4.43, 18.344], [2.748, 9.164, 23.872], [2.746, 5.665, 23.874], [4.043, 0.409, 23.502], [7.927, 3.617, 19.897], [7.085, 2.025, 17.697], [2.038, 3.783, 19.25], [1.046, 9.238, 20.35], [6.149, 0.341, 15.304], [4.308, 3.223, 15.64], [2.306, 1.582, 13.685], [2.793, 7.411, 21.915], [9.018, 9.721, 19.386], [5.188, 5.658, 23.925], [2.074, 10.351, 12.401], [7.997, 5.662, 23.879], [1.253, 2.17, 20.197], [8.018, 0.735, 15.988], [0.263, 3.912, 22.113], [6.386, 7.217, 18.379], [0.264, 7.411, 22.112], [10.441, 9.161, 23.925], [9.294, 7.41, 23.505], [6.537, 2.222, 20.238], [6.358, 4.605, 17.084], [8.021, 3.616, 16.627], [1.021, 0.109, 18.004], [1.062, 1.589, 16.602], [4.042, 3.908, 23.503], [8.043, 0.411, 21.921], [6.67, 9.21, 20.277], [7.999, 2.162, 23.88], [8.044, 7.41, 21.921], [9.984, 5.953, 17.353], [1.701, 5.643, 20.219], [6.63, 2.161, 22.405], [2.467, 2.559, 17.612], [4.2, 0.915, 13.465], [8.84, 7.385, 16.434], [2.793, 0.411, 21.916], [5.515, 0.411, 22.113], [9.296, 0.409, 23.504], [0.264, 0.411, 22.109], [1.378, 5.662, 22.399], [5.754, 6.522, 16.577], [5.19, 2.16, 23.93], [6.631, 9.16, 22.402], [7.44, 0.45, 19.407], [5.517, 7.41, 22.112], [9.293, 3.91, 23.506], [7.999, 9.163, 23.878], [7.803, 7.571, 19.739], [2.79, 3.911, 21.918], [10.44, 5.661, 23.927], [1.11, 4.74, 17.677], [9.758, 3.835, 13.467], [4.424, 6.316, 19.701], [2.562, 4.692, 15.578], [3.089, 3.382, 13.083], [2.638, 3.983, 11.141], [5.905, 5.898, 14.656], [3.984, 4.081, 19.085], [9.377, 4.797, 15.758], [4.033, 9.228, 13.07], [0.52, 1.746, 12.529], [7.786, 7.722, 14.111], [7.042, 10.002, 17.499], [4.764, 2.639, 17.563], [4.484, 0.341, 17.444], [10.45, 7.794, 14.287], [2.668, 8.961, 16.974], [5.525, 2.945, 13.618], [0.95, 7.434, 17.502], [9.032, 1.852, 19.732]]}, "structure_after_r2SCAN": {"cell_angstrom": [10.5, 10.5, 29.0], "elements": "O O O O O O O O O Si O O Si Si O Si Si Si O O O O O O O Si O O O O O Si O O O O O O O O O O Si Si Si O Si O O O Si O O O Si Si O O Si Si Si O Si O Si Si O O Si O Si Si O Hf O O O O O O O Hf Hf O O O Hf Hf O Hf O O O Hf Hf O Hf O O O Hf O O O O O O Hf O O O O Hf O O Hf O Hf Hf O O O O Hf O Hf O O O O O Hf O Hf Hf O Hf Hf O Hf O Hf O O O Pm Pm Pm O Lu O O O Pm O O O Lu O O Pm Pm O O", "tags": "10010001001010111010110111011000110111100011001000000010111011111011000022212112122111212112221111111212121121222111112212211211122222122122212211111111111111111111", "positions_angstrom": [[0.362, 6.853, 11.78], [7.977, 2.748, 6.697], [0.426, 9.484, 7.28], [9.087, 5.985, 9.873], [2.584, 2.646, 5.57], [4.185, 0.449, 6.031], [9.515, 9.741, 5.093], [1.542, 5.699, 9.718], [2.039, 4.202, 7.596], [7.746, 1.691, 7.893], [9.776, 9.834, 11.912], [6.371, 1.012, 7.436], [2.233, 0.93, 9.319], [0.568, 9.525, 5.653], [7.676, 2.318, 14.818], [5.346, 5.22, 9.518], [0.048, 5.71, 10.616], [9.56, 9.828, 8.068], [4.788, 8.513, 15.864], [1.297, 8.131, 5.156], [5.354, 0.818, 9.883], [3.152, 10.072, 9.529], [8.597, 4.931, 5.456], [5.718, 7.066, 12.38], [7.493, 2.285, 9.367], [5.352, 9.944, 16.431], [0.085, 3.268, 6.068], [7.923, 5.245, 12.876], [6.096, 6.661, 9.804], [8.351, 9.051, 7.312], [9.152, 0.88, 7.897], [5.559, 10.349, 6.689], [1.788, 0.138, 15.267], [7.757, 8.146, 11.218], [2.138, 6.81, 7.332], [0.77, 0.527, 9.963], [9.541, 9.085, 9.489], [6.598, 2.122, 11.907], [0.252, 4.284, 11.342], [9.245, 4.48, 8.04], [2.243, 1.184, 7.722], [7.773, 6.522, 7.407], [6.832, 6.269, 13.41], [0.807, 6.831, 13.388], [9.147, 3.828, 6.532], [1.614, 5.299, 5.273], [8.751, 7.958, 15.007], [8.038, 7.598, 5.07], [1.598, 0.23, 5.32], [6.657, 4.666, 8.667], [1.607, 3.85, 6.078], [4.051, 5.562, 8.59], [10.165, 6.702, 6.436], [6.602, 9.758, 5.549], [6.747, 1.414, 10.518], [1.216, 6.734, 5.997], [2.724, 2.205, 10.127], [2.194, 7.62, 13.723], [4.749, 9.909, 9.408], [2.69, 1.112, 6.153], [6.242, 7.692, 10.986], [8.843, 9.559, 15.241], [8.69, 9.392, 10.814], [5.127, 8.869, 10.665], [0.531, 0.304, 11.567], [8.066, 5.465, 8.587], [4.684, 4.512, 10.784], [7.665, 0.076, 10.572], [8.619, 6.443, 6.034], [5.19, 9.317, 7.921], [2.451, 5.576, 8.344], [8.099, 9.102, 5.7], [5.08, 3.742, 21.881], [3.611, 7.242, 23.268], [2.315, 1.995, 23.643], [3.78, 6.044, 16.777], [4.757, 8.992, 23.694], [2.795, 7.844, 18.766], [1.001, 5.286, 13.862], [7.61, 3.743, 21.691], [9.35, 6.744, 19.041], [6.197, 5.492, 22.172], [0.946, 1.995, 22.168], [1.016, 2.643, 14.872], [6.595, 5.478, 20.051], [9.414, 1.696, 16.746], [0.948, 8.994, 22.166], [0.931, 7.344, 19.276], [10.009, 1.992, 23.695], [-0.14, 0.302, 19.513], [8.709, 4.264, 18.204], [2.316, 8.996, 23.641], [2.314, 5.498, 23.642], [3.611, 0.242, 23.271], [7.6, 3.402, 19.646], [6.909, 1.963, 17.608], [1.794, 3.679, 19.15], [0.677, 9.083, 20.141], [5.989, 0.345, 15.216], [4.252, 3.025, 15.67], [2.13, 1.347, 13.62], [2.361, 7.244, 21.684], [8.743, 9.654, 19.096], [4.756, 5.491, 23.693], [1.881, 10.198, 12.237], [7.565, 5.495, 23.647], [0.919, 2.042, 19.971], [7.886, 0.578, 15.998], [-0.17, 3.744, 21.882], [6.059, 7.128, 18.155], [-0.168, 7.244, 21.88], [10.009, 8.994, 23.694], [8.862, 7.243, 23.274], [6.123, 2.057, 20.006], [6.249, 4.582, 16.976], [7.828, 3.514, 16.472], [0.889, -0.111, 17.849], [0.897, 1.418, 16.521], [3.61, 3.741, 23.272], [7.611, 0.243, 21.689], [6.378, 9.002, 20.072], [7.567, 1.995, 23.648], [7.612, 7.242, 21.689], [9.8, 5.792, 17.19], [1.31, 5.501, 20.005], [6.198, 1.994, 22.173], [2.284, 2.435, 17.508], [3.977, 0.473, 13.507], [8.44, 7.13, 16.367], [2.36, 0.244, 21.685], [5.083, 0.244, 21.881], [8.863, 0.242, 23.272], [-0.168, 0.243, 21.877], [0.946, 5.495, 22.168], [5.604, 6.41, 16.316], [4.757, 1.992, 23.698], [6.199, 8.993, 22.171], [7.136, 0.266, 19.337], [5.085, 7.242, 21.88], [8.861, 3.743, 23.275], [7.566, 8.996, 23.646], [7.503, 7.344, 19.525], [2.358, 3.744, 21.687], [10.008, 5.494, 23.696], [0.979, 4.62, 17.48], [9.687, 3.763, 13.404], [4.228, 6.215, 19.283], [2.46, 4.4, 15.581], [3.117, 3.053, 13.099], [2.653, 3.888, 11.232], [5.791, 5.622, 14.462], [3.737, 4.006, 18.969], [9.233, 4.624, 15.595], [3.722, 8.941, 12.806], [0.398, 1.676, 12.439], [7.457, 7.638, 14.075], [6.728, 9.888, 17.369], [4.555, 2.422, 17.608], [4.189, 0.194, 17.254], [10.12, 7.484, 14.287], [2.427, 8.789, 16.703], [5.402, 2.248, 13.807], [0.696, 7.323, 17.254], [8.706, 1.723, 19.695]]}, "notes_on_the_results": {"known_limit": "Where our DFT code holds a lanthanide's 4f shell in the core, it uses pslibrary's PAW files with an added f projector. That projector was set by agreement with VASP, so a repeat in VASP isn't wholly independent. "}, "run_times": ["melt and quench of 2 cells with the learned potential PET-MAD, 64 runs (164 atoms): 3,929 to 6,379 s each on 4 vCPUs (AMD EPYC).", "r²SCAN relaxation in our DFT code, 128 runs (164 atoms): 197 to 1,053 s each on 16 vCPUs (AMD EPYC, Intel Xeon).", "HSE06 single point in our DFT code, 4 runs (164 atoms): 778 to 956 s each on 16 vCPUs (AMD EPYC, Intel Xeon)."]}